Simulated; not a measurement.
{"formula": "Ni7In3", "space_group": "C2/m", "property": "Bader charges", "method": {"name": "r²SCAN, with Bader's analysis of the density", "program": "our DFT code", "known_error": "In our tests on over 100 crystals, our DFT code's and VASP's mean charges of an element differed by 0.01 e in the median, and by about 0.3 e at most, in perchlorates, where our DFT code's match a calculation with all the electrons."}, "notes": ["Sites are numbered by element in the order of the structure's list, and are given only where an element's atoms differ by 0.05 e or more.", "A Bader charge is not an oxidation state: in a salt it's usually smaller, and in an alloy it also counts how the atoms share the space.", "Our own script averages the atoms' charges, and gives any maximum of the density on a bond between two like atoms of a non-metal or metalloid to those atoms.", "Electrons between the atoms, as in an electride, count as an atom's unless the density has a maximum there."], "caution": "The crystal's structure or ground state is in some doubt; see the notes after the results.", "values": {"mean_charges_e": {"Ni": -0.2, "In": 0.47}, "charges_of_unlike_sites_e": {"Ni1": -0.19, "Ni2": -0.24, "Ni3": -0.22, "Ni4": -0.15, "In1": 0.52, "In2": 0.44}, "mean_basin_volumes_Å3": {"Ni": 12.4, "In": 14.8}}, "structure": {"cell": {"a": 13.531, "b": 3.822, "c": 5.276, "beta": 105.69}, "sites": [["Ni", "2a", 0, 0, 0], ["Ni", "4i", 0.2003, 0, 0.6059], ["Ni", "4i", 0.4027, 0, 0.1878], ["Ni", "4i", 0.4007, 0, 0.6864], ["In", "2c", 0, 0, 0.5], ["In", "4i", 0.1942, 0, 0.1218]], "relaxed_in": "r²SCAN", "starting_structure": "a guess, made by putting other elements into a structure that a learned potential had relaxed, and scaling its cell"}, "ground_state": {"method": "r²SCAN", "program": "our DFT code", "energy_above_hull_meV_per_atom": 96, "magnetic_order": "antiferromagnetic", "kind_of_order_is_decided_in_this_method": false}, "notes_on_the_results": {"notes": ["The remaining notes are on the crystal's structure and ground state.", "Another structure of this formula, one from the Materials Project in space group P-1, lies 39 meV per atom below the crystal.", "The magnetic order is undecided, since the lowest states are too close to rank with confidence. Only some starts reach its moments, and DFT often gives such a metal moments that the real one lacks, so this one's may not be real."]}, "run_times": {"this_property": ["Our DFT code, r²SCAN single point with Bader charges (20 atoms, 400 k-points, spin-polarised): 3.2 min on 16 vCPUs (Intel Xeon)."]}}